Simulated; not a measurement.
{"formula": "BaNiSi", "space_group": "P2_13", "property": "electric field gradients and quadrupole couplings", "method": {"name": "r²SCAN", "program": "our DFT code", "known_error": "In our tests on 74 crystals, 83 quadrupole couplings of various elements lay typically 10% from the measured ones, and within 25% four times in five, though small ones can be far off."}, "notes": ["The gradients are for atoms at rest. Vzz is the tensor's principal value of largest size. A coupling is the size of eQVzz/h, for the isotope's tabulated quadrupole moment Q (Stone, IAEA, INDC(NDS)-0833, 2021).", "The gradient at Ni is less sure than the known error says. In our repeats of gradients over 0.3 × 10²¹ V/m² that passed our other checks, our DFT code's and VASP's sizes differed by over a quarter at 17 of 48 sites of Ni and 12 of 44 of Ir, against 4% of all others."], "caution": "Some of these results are doubtful; see the notes after them.", "structure": {"cell": {"a": 6.468}, "sites": [["Ba", "4a", 0.1046, 0.1046, 0.1046], ["Ni", "4a", 0.8488, 0.8488, 0.8488], ["Si", "4a", 0.3991, 0.3991, 0.3991]], "relaxed_in": "r²SCAN", "starting_structure": "a calculated one from the Alexandria database"}, "values": {"sites": {"Ba": {"Vzz_1e21_V_per_m2": -5.9, "asymmetry": 0.0, "Vzz_axis": "along ⟨111⟩ (towards a neighbouring Ni)", "isotope": "137Ba", "quadrupole_coupling_size_MHz": 33.7, "highest_NQR_line_MHz": 16.8}, "Ni": {"Vzz_1e21_V_per_m2": 2.41, "asymmetry": 0.0, "isotope": "61Ni", "quadrupole_coupling_size_MHz": 9.44, "highest_NQR_line_MHz": 4.72}, "Si": {"Vzz_1e21_V_per_m2": 4.71, "asymmetry": 0.0}}}, "ground_state": {"method": "r²SCAN", "program": "our DFT code", "energy_above_hull_meV_per_atom": 25, "magnetic_order": "none"}, "notes_on_the_results": {"notes": ["Among the atoms of Ba, Vzz lies along 4 different directions.", "At Ni and Si, a coarser mesh of k-points may change the gradient by up to a quarter, or by 0.04 × 10²¹ V/m² where it is small.", "The remaining notes are on the crystal's structure and ground state.", "The crystal lies 25 meV per atom above another structure of this formula, one from our own calculations in space group C2/m."]}, "run_times": {"this_property": ["Our DFT code, r²SCAN single point with electric field gradients, 2 runs (12 atoms): 40 s (432 k-points) and 54 s (686 k-points) on 4 vCPUs (Intel Xeon)."]}}